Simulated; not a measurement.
{"formula": "CsNaRu2O8", "space_group": "C2/m", "property": "magnetic ground state among collinear orders", "method": {"name": "r²SCAN", "program": "dft", "known_error": "On insulators without a U in our tests, it told rightly whether a magnet has a net moment or is an antiferromagnet in 124 of 135, missed measured ordered moments by 0.4 μB on average, and gave an order to 9 of 22 that really have none. Its competing phases and elements may have used any of our builds. Put on one zero, their energies agreed within 0.13 meV per atom in nine of ten, but about one magnetic run in fifty ended in another state."}, "notes": ["The moments are spins alone, and a site's is that within a sphere whose radius is about 0.4 of its atom's shortest bond. That holds only a third to three quarters of a 4d or 5d ion's spin.", "A label such as O1 counts that element's sites, in the structure's order."], "caution": "Some of these results are doubtful; see the notes after them.", "values": {"magnetic_order": "antiferromagnetic", "kind_of_order_is_decided_in_this_method": true, "net_moment_μB_per_formula_unit": 0.0, "site_moments_μB": {"Ru": [0.36, -0.36], "O1": [0.08, -0.08], "O2": [0.09, -0.09], "O3": [0.1, -0.1]}, "list_of_orders": [{"order": "the ground state's order (spins opposed in all of the Ru–Ru pairs at 4.17 Å, half at 5.13 Å and all at 5.16 Å)", "energy_meV_per_magnetic_atom": -4.7}, {"order": "spins opposed in all of the Ru–Ru pairs at 4.17 Å, all at 5.13 Å and all at 5.16 Å", "energy_meV_per_magnetic_atom": -3.8}, {"order": "spins opposed in all of the Ru–Ru pairs at 4.17 Å, half at 5.13 Å and none at 5.16 Å", "energy_meV_per_magnetic_atom": -3.8}, {"order": "spins opposed in all of the Ru–Ru pairs at 4.17 Å, none at 5.13 Å and all at 5.16 Å", "energy_meV_per_magnetic_atom": -3.6}, {"order": "parallel spins", "energy_meV_per_magnetic_atom": 0}]}, "structure": {"cell": {"a": 8.751, "b": 6.148, "c": 8.661, "beta": 98.09}, "sites": [["Cs", "2a", 0, 0, 0], ["Na", "2c", 0, 0, 0.5], ["Ru", "4i", 0.4004, 0, 0.7049], ["O", "4i", 0.2671, 0, 0.54], ["O", "4i", 0.3303, 0, 0.8811], ["O", "8j", -0.0087, 0.2653, 0.2995]], "relaxed_in": "r²SCAN", "starting_structure": "a calculated one from the Alexandria database"}, "ground_state": {"method": "r²SCAN", "program": "dft", "energy_above_hull_meV_per_atom": 30}, "notes_on_the_results": {"notes": ["By their coarse meshes of k-points, the list's energies can be several meV off.", "Spins are opposed in all of the Ru–Ru pairs at 4.17 Å and in half at 5.13 Å. The spins form (110) layers 1.0 to 4.0 Å apart, two up and two down.", "This is the lowest state found from 18 collinear starts. The list's distances and energies, per Ru, are from rougher runs with fewer k-points, on the structure relaxed from parallel spins. With the full k-points, and relaxed only where that promised a gain, this state lies 4.7 meV per Ru below parallel spins. Relaxing this order promised next to no gain, so its structure is the one to which the parallel start relaxed. The list leaves out further states, from −3.4 up.", "Without a U, the gap in r²SCAN of a compound with moments on an open d shell can be several times too narrow.", "The ground state leaves out spin–orbit coupling, which is strong on Ru, and can change or remove the moments, and with them the order and any gap."]}}